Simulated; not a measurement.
{"formula": "Y6PSe5", "space_group": "C2/m", "property": "Bader charges", "method": {"name": "r²SCAN, with Bader's analysis of the density", "program": "our DFT code", "known_error": "In our tests on over 100 crystals, our DFT code's and VASP's mean charges of an element differed by 0.01 e in the median, and by about 0.3 e at most, in perchlorates, where our DFT code's match a calculation with all the electrons."}, "notes": ["A Bader charge is not an oxidation state: in a salt it's usually smaller, and in an alloy it also counts how the atoms share the space.", "Our own script averages the atoms' charges, and gives any maximum of the density on a bond between two like atoms of a non-metal or metalloid to those atoms.", "Electrons between the atoms, as in an electride, count as an atom's unless the density has a maximum there."], "structure": {"cell": {"a": 7.033, "b": 12.223, "c": 7.06, "beta": 109.43}, "sites": [["Y", "4i", 0.2358, 0, 0.7642], ["Y", "8j", 0.236, 0.1568, 0.2356], ["P", "2a", 0, 0, 0], ["Se", "2d", 0, 0.5, 0.5], ["Se", "4g", 0, 0.3333, 0], ["Se", "4h", 0, 0.1712, 0.5]], "relaxed_in": "r²SCAN", "starting_structure": "a calculated one from the Alexandria database"}, "values": {"mean_charges_e": {"Y": 1.71, "P": -2.34, "Se": -1.59}, "mean_basin_volumes_Å3": {"Y": 16.0, "P": 30.7, "Se": 31.9}}, "ground_state": {"method": "r²SCAN", "program": "our DFT code", "energy_above_hull_meV_per_atom": 0, "magnetic_order": "none"}, "run_times": {"this_property": ["Our DFT code, r²SCAN single point with Bader charges (12 atoms, 288 k-points): 19 s on 16 vCPUs (AMD EPYC)."]}}